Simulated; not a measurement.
{"formula": "BaCaGaF7", "space_group": "P2/c", "property": "surface energy and band edges", "of": {"face": "(1 1 1)", "termination": "4 F, with 3 F at 0.44 Å beneath it as cut"}, "method": {"name": "r²SCAN on a slab, with HSE06 for the band edges that are marked so", "program": "dft", "known_error": "In our tests on ten faces, ionisation energies were on average 0.4 eV off in HSE06 and 0.8 in r²SCAN, and up to 1.1 and 1.7 too low (MgO), and seven faces' affinities 0.3 and 0.4 eV off on average, and up to 0.9 and 1.2; the surface energy is untested."}, "notes": ["The band edges are the crystal's own, and leave out the face's states in the gap.", "The cut breaks 9.0 Ba–F (2.66 to 3.11 Å), 5.2 Ca–F (2.23 to 2.42 Å) and 1.3 Ga–F (1.89 Å) bonds per nm², for the two new faces together.", "The slab is bare and stoichiometric. A learned potential (PET-OMat) chose its cut and starting positions, from which r²SCAN relaxed it, with its middle held. A reconstruction may have been missed.", "The remaining notes are on the crystal's structure and ground state.", "The gap of a halide in r²SCAN is typically 25 to 35% too narrow, by our tests."], "caution": "Some of these results are doubtful; see the notes after them.", "values": {"surface_energy_J_per_m2": 0.46, "ionisation_energy_eV": 8.79, "electron_affinity_eV": 1.67, "ionisation_energy_hse06_eV": 9.87, "electron_affinity_hse06_eV": 1.35, "gap_at_face_eV": 6.38, "filled_surface_states_above_valence_top_eV": 0.47, "empty_surface_states_below_conduction_bottom_eV": 0.27, "tensile_surface_stress_averaged_over_directions_N_per_m": 0.8, "outer_atoms_move_out_from_slab_middle_A": {"F": -0.11}}, "structure": {"cell": {"a": 5.4, "b": 5.417, "c": 19.563, "beta": 103.68}, "sites": [["Ba", "4g", 0.1806, 0.2389, 0.4318], ["Ca", "2e", 0, 0.676, 0.25], ["Ca", "2f", 0.5, 0.2061, 0.25], ["Ga", "4g", 0.3203, 0.2268, 0.6193], ["F", "4g", 0.004, 0.2834, 0.942], ["F", "4g", 0.1525, 0.0255, 0.6773], ["F", "4g", 0.2325, 0.3688, 0.309], ["F", "4g", 0.2537, 0.4936, 0.6751], ["F", "4g", 0.3405, 0.0562, 0.064], ["F", "4g", 0.3756, 0.1317, 0.8163], ["F", "4g", 0.4699, 0.4102, 0.5611]], "relaxed_in": "r²SCAN", "starting_structure": "a calculated one from the Materials Project", "slab": {"atoms": 200, "thickness_A": 17.9, "surface_cell": {"a": 7.65, "b": 20.3, "gamma": 91.6}}}, "ground_state": {"method": "r²SCAN", "program": "dft", "energy_above_hull_meV_per_atom": 0, "magnetic_order": "none"}, "notes_on_the_results": {"notes": ["The gap is wider than any in our tests, so the band edges may be off by more than in those."]}, "run_times": {"this_property": ["The learned potential PET-OMat, first guess at the structure, which DFT may not use (40 atoms): 20 s on 4 vCPUs (AMD EPYC).", "The learned potential PET-OMat, screening and relaxations of candidate slabs, 3 runs (at most 128 atoms): from 2.5 min (1 face) to 19 min (14 faces) on 16 vCPUs (AMD EPYC), summing to 25 min.", "r²SCAN relaxation in a fixed cell (40 atoms, 9 k-points, cell with vacuum, 6 steps): 54 s on 4 vCPUs (Intel Xeon 6975P-C).", "r²SCAN relaxation in a fixed cell, 5 runs (cell with vacuum): from 30 s (80 atoms, 9 k-points, 2 steps) to 3.1 min (200 atoms, 3 k-points, 7 steps) on 16 vCPUs, summing to 7.0 min.", "r²SCAN single point, 3 runs (40 atoms): from 24 s (21 k-points) to 85 s (32 k-points) on 4 vCPUs, summing to 2.5 min.", "r²SCAN single point, 9 runs: from 14 s (40 atoms, 9 k-points, cell with vacuum) to 2.3 min (200 atoms, 3 k-points, cell with vacuum) on 16 vCPUs, summing to 9.1 min.", "r²SCAN single point with band energies, 3 runs (cell with vacuum): from 2.5 min (80 atoms, 16 k-points, bands at 38 k-points) to 6.6 min (200 atoms, 3 k-points, bands at 11 k-points) on 16 vCPUs (Intel Xeon), summing to 12 min.", "r²SCAN single point with band energies, 2 runs (40 atoms, bands at 1 k-point): 24 s (12 k-points) and 36 s (18 k-points) on 4 vCPUs (Intel Xeon).", "HSE06 single point, 4 runs: from 49 s (40 atoms, 12 k-points) to 5.3 min (120 atoms, 2 k-points, cell with vacuum) on 16 vCPUs (Intel Xeon), summing to 11 min.", "Together these used 17 vCPU-hours.", "These runs were for 3 cuts of its faces together."]}}